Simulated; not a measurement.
{"formula": "FeNb3S6", "space_group": "P6_322", "property": "relaxed structure and formation energy", "method": {"name": "r²SCAN", "program": "dft", "known_error": "On magnetic metals in our tests, it missed measured formation enthalpies by 0.08 eV per atom and volumes by 2% on average. Its competing phases and elements may have used any of our builds. Put on one zero, their energies agreed within 0.13 meV per atom in nine of ten, but about one magnetic run in fifty ended in another state."}, "notes": ["A learned potential took the relaxation's first steps, and DFT finished it. No distortion of lower symmetry was looked for, except any that an order of spins or orbitals brings, so the crystal may be unstable against one.", "The hull is built from a list of measured and predicted phases of these elements, in the same method. Most of those were relaxed by a learned potential and then loosely by DFT, which in a few left the potential's cell as it was.", "In our tests the cohesive energies of 22 transition metals missed by 0.4 eV per atom on average, and a compound carries its elements' errors in proportion.", "The states at the Fermi level are averaged over about 0.1 eV.", "A label such as Nb1 counts that element's sites, in the structure's order.", "The formation energy is relative to ferromagnetic bcc Fe, bcc Nb and orthorhombic S₈.", "Our list of phases has no other structure of this formula, so none was compared.", "Without a U, r²SCAN can turn an insulating sulfide or selenide with moments into a metal, as r²SCAN did GaV₄S₈ in our tests, though most such metals had no gap in HSE06 either.", "r²SCAN can give a metal moments that are too large, or that the real one lacks, and can choose the wrong order."], "caution": "Some of these results are doubtful; see the notes after them.", "structure": {"cell": {"a": 5.805, "c": 12.242}, "sites": [["Fe", "2c", "1/3", "2/3", 0.25], ["Nb", "2a", 0, 0, 0], ["Nb", "4f", "1/3", "2/3", 0.5021], ["S", "12i", -0.001, 0.3321, 0.6275]], "relaxed_in": "r²SCAN", "before_relaxation": {"source": "a measured one from the Crystallography Open Database", "space_group": "P6_322", "cell": {"a": 5.761, "c": 12.201}, "sites": [["Fe", "2c", "1/3", "2/3", 0.25], ["Nb", "2a", 0, 0, 0], ["Nb", "4f", "1/3", "2/3", 0.5011], ["S", "12i", 0.0022, 0.3326, 0.6279]]}}, "values": {"formation_energy_eV_per_atom": -1.203, "energy_above_hull_meV_per_atom": 0, "cohesive_energy_eV_per_atom": 5.37, "band_gap_eV": 0.0, "states_at_fermi_level_per_eV_per_atom": 0.48, "unenhanced_sommerfeld_coefficient_mJ_per_K2_per_mol_of_atoms": 1.14, "density_g_per_cm3": 4.9, "volume_Å3_per_atom": 17.86, "magnetic_order": "antiferromagnetic", "kind_of_order_is_decided_in_this_method": true, "net_moment_μB_per_formula_unit": 0.0, "dimensions_of_bonding": 3, "is_polar": false, "nearest_neighbours_Å": {"Fe–S": 2.45, "Nb–S": 2.48}, "neighbours": {"Fe": "6 S at 2.45 Å and 2 Nb at 3.09 Å [FeS₆ octahedron, angles 86 to 94°]", "Nb1": "6 S at 2.48 Å and 6 Nb at 3.35 Å [NbS₆ trigonal prism]", "Nb2": "6 S (3 at 2.48 and 3 at 2.50 Å), 1 Fe at 3.09 Å and 6 Nb at 3.35 Å [NbS₆ trigonal prism]", "S": "1 Fe at 2.45 Å and 3 Nb (2 at 2.48 and 1 at 2.50 Å)"}, "lowest_mixture_of_other_formulas": [{"formula": "FeNb4S8", "space_group": "P6_3/mmc", "share_of_atoms": 0.975, "formation_energy_eV_per_atom": -1.212, "structure_is_from": "the Materials Project"}, {"formula": "Fe", "share_of_atoms": 0.025}], "energy_above_that_mixture_meV_per_atom": -21}, "measured": ["Measured at an unlisted temperature: a = 5.761 Å and c = 12.201 Å (Anzenhofer et al., Journal of Physics and Chemistry of Solids, 1970; COD 9011969). The relaxed volume is 1.9% larger. In the measured cell, the relaxed fractional coordinates put every atom within 0.02 Å of its measured place.", "The measured magnetic order is antiferromagnetic (quoted by Edwards et al., Chemistry of Materials, 2024).", "A real order can be non-collinear, or repeat over a longer distance than any of the few arrangements that are calculated.", "Measured: density 4.99 g/cm³ (X-ray).", "Measured: density 4.98 g/cm³ (edgarite).", "Measured: volume 17.53 Å³/atom (diffraction)."], "notes_on_the_results": {"notes": ["Through its 6 S, Fe shares faces with 2 Nb, and corners with 12 Nb. Through its 6 S, Nb1 shares edges with 6 Nb, and corners with 6 Fe. Through its 6 S, Nb2 shares a face with 1 Fe, edges with 6 Nb, and corners with 3 Fe.", "The relaxed crystal is itself among the listed phases, one from the Materials Project, and the Materials Project or the COD lists a sample in its space group.", "In its magnetic order, a distortion shifts atoms by up to 0.01 Å, which is averaged out in the structure that is given."]}, "run_times": {"relaxation_and_ground_state": ["r²SCAN single point, 3 runs (20 atoms, spin-polarised): from 38 s (32 k-points) to 4.7 min (324 k-points) on 4 vCPUs, summing to 6.1 min.", "r²SCAN single point, 4 runs (spin-polarised, light settings): from 31 s (20 atoms, 192 k-points) to 65 s (40 atoms, 98 k-points) on 16 vCPUs (AMD EPYC), summing to 2.8 min.", "r²SCAN relaxation (20 atoms, 147 k-points, spin-polarised, 6 steps): 2.5 min on 16 vCPUs (AMD EPYC).", "r²SCAN single point (20 atoms, 196 k-points, light settings): 21 s on 4 vCPUs (AMD EPYC).", "r²SCAN single point, 10 runs (spin-polarised): from 14 s (20 atoms, 75 k-points, light settings) to 4.1 min (40 atoms, 200 k-points) on 16 vCPUs (AMD EPYC), summing to 17 min.", "r²SCAN relaxation, 6 runs (spin-polarised): from 59 s (20 atoms, 147 k-points, 7 steps) to 5.2 min (40 atoms, 200 k-points, 2 steps) on 16 vCPUs (AMD EPYC), summing to 16 min.", "r²SCAN single point with band energies (40 atoms, 200 k-points, bands at 146 k-points, spin-polarised): 6.8 min on 16 vCPUs (AMD EPYC).", "Together these used 13 vCPU-hours."]}}